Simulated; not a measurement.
{"formula": "CsLiSO4", "space_group": "P2_1/c", "property": "Bader charges", "method": {"name": "r²SCAN, with Bader's analysis of the density", "program": "our DFT code", "known_error": "In our tests on over 100 crystals, our DFT code's and VASP's mean charges of an element differed by 0.01 e in the median, and by about 0.3 e at most, in perchlorates, where our DFT code's match a calculation with all the electrons."}, "notes": ["A Bader charge is not an oxidation state: in a salt it's usually smaller, and in an alloy it also counts how the atoms share the space.", "Our own script averages the atoms' charges, and gives any maximum of the density on a bond between two like atoms of a non-metal or metalloid to those atoms.", "The remaining notes are on the crystal's structure and ground state.", "The gap in r²SCAN is typically 20 to 30% too narrow, by our tests."], "structure": {"cell": {"a": 5.44, "b": 8.904, "c": 10.833, "beta": 119.86}, "sites": [["Cs", "4e", 0.0358, -0.0012, 0.2801], ["Li", "4e", 0.3381, 0.6781, 0.5846], ["S", "4e", 0.3271, 0.2013, 0.0815], ["O", "4e", 0.0362, 0.2532, 0.9788], ["O", "4e", 0.3359, 0.0358, 0.0862], ["O", "4e", 0.4087, 0.2392, 0.7243], ["O", "4e", 0.4742, 0.7415, 0.964]], "relaxed_in": "r²SCAN", "starting_structure": "a calculated one from the Materials Project"}, "values": {"mean_charges_e": {"Cs": 0.91, "Li": 0.91, "S": 4.09, "O": -1.48}, "mean_basin_volumes_Å3": {"Cs": 35.9, "Li": 3.0, "S": 3.4, "O": 17.2}}, "ground_state": {"method": "r²SCAN", "program": "our DFT code", "energy_above_hull_meV_per_atom": 0, "magnetic_order": "none"}, "notes_on_the_results": {"notes": ["The basins leave out 2% of the cell, where the density is under 0.001 electrons per bohr³."]}, "run_times": {"this_property": ["Our DFT code, r²SCAN single point with Bader charges (28 atoms, 90 k-points): 18 s on 16 vCPUs (AMD EPYC)."]}}